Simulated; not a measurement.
{"formula": "Hf2Zr3Ni2", "space_group": "C2/m", "property": "optical response and colour of a metal", "method": {"name": "r²SCAN", "program": "dft", "known_error": "In our tests on 21 metals, its reflectance near 633 nm missed the measured one by 4 percentage points in the median, but by 19 to 28 in copper, TiN and AuAl₂, and in an earlier test by 38 in VN."}, "notes": ["The spectrum is that of independent particles, without local fields or spin–orbit coupling. The free electrons' damping isn't calculated, but taken as 0.1 eV. The transitions between bands are smeared by 0.1 eV, and their lifetimes, which would smooth peaks and dips, are left out.", "A reflectance is a flat surface's at normal incidence, and the colour is that of its mirror reflection in daylight. They and ε are means over polarisations. The film is free-standing and has that mean ε, and the sunlight is AM1.5G. The sphere is far smaller than the wavelength, and a value for a range is a mean over photon energy.", "The lowest plasmon is taken as the first energy at which ε₁ rises through zero with an ε₂ under 2, or under 5 if that zero is sharp. The strongest peak of energy loss can lie far higher. Over 8 eV ε₁ often grazes zero, so the plasmon can be many eV wide, and another zero could have counted. Its energy hasn't been tested against measurement."], "values": {"unscreened_plasma_energy_of_free_electrons_eV": 2.74, "least_unscreened_plasma_energy_over_polarisations_eV": 2.44, "polarisation_of_plasmon_and_onset": "in the direction in which the crystal conducts best", "lowest_plasmon_eV": 16.35, "interband_onset_eV": null, "reflectance_percent": {"450 nm": 55, "550 nm": 57, "633 nm": 56, "650 nm": 57}, "permittivity_at_633_nm": {"ε1": -0.24, "ε2": 23}, "interband_ε2": {"0.5 eV": 66, "0.75 eV": 49, "1 eV": 43, "1.25 eV": 33, "1.5 eV": 32, "2 eV": 23, "3 eV": 13, "5 eV": 8.7}, "plasmonic_quality_−ε1/ε2_at_633_nm": 0.01, "colour_CIELAB": {"L*": 80, "a*": -1, "b*": 1, "C*": 2}, "sunlight_absorbed_by_an_opaque_piece_percent": 41, "daylight_through_a_10_nm_film_percent": 20, "width_of_hyperbolic_range_eV": 0.0, "absorption_of_a_small_sphere_in_water_um2_per_um3": {"400 to 700 nm": 15, "700 to 1350 nm": 4.3}, "mean_interband_ε2_from_800_to_2500_nm": 42}, "structure": {"cell": {"a": 11.01, "b": 3.244, "c": 8.244, "beta": 113.45}, "sites": [["Hf", "4i", 0.3371, 0, 0.1818], ["Zr", "2a", 0, 0, 0], ["Zr", "4i", 0.1111, 0, 0.4415], ["Ni", "4i", 0.3379, 0, 0.777]], "relaxed_in": "r²SCAN", "starting_structure": "a calculated one from the Alexandria database"}, "ground_state": {"method": "r²SCAN", "program": "dft", "energy_above_hull_meV_per_atom": 48, "magnetic_order": "none"}, "notes_on_the_results": {"notes": ["The free electrons' plasma energy is 2.74 eV (3.0 along b, 2.7 nearly perpendicular to the bc plane and 2.4 at 4° from c). The plasmon is given for light polarised in the direction in which the crystal conducts best. That polarisation's ε₁ first rises through zero at 0.62 eV, but with an ε₂ of 56 that is too damped to count as a plasmon. The lowest zero that is sharp, or has little loss, is the plasmon at 16.35 eV.", "For light polarised in the direction in which the crystal conducts best, the ε₂ of the transitions between bands is already over 1 at 0.3 eV, the lowest energy that is looked at, so no onset is given. A clear window, in which it stays under 1 just above the plasmon, is looked for only where the plasmon lies under 5 eV.", "At 633 nm, by axis, ε is −1.6 + 20i nearly perpendicular to the bc plane, 0.32 + 20i at 6° from c and 0.57 + 28i along b. Depending on the polarisation, the reflectance runs from 54 to 59%, a contrast of 5 points.", "The absorption of a small sphere of it in water has no strong, clear peak between 0.5 and 5 eV, but rises to 61 μm² per μm³ by 5 eV. The sphere's plasmon needs ε₁ near −3.5 and a small ε₂.", "From 0.59 eV to 2.60 eV, ε₁ is negative for one polarisation and positive for another, and that is the widest of several such stretches. But to count as hyperbolic it has to be larger in size than ε₂ in both, and no such range is 0.05 eV wide. Within that stretch it comes nearest at 1.58 eV, where ε is −6.0 + 31i at 39° from a and 6.0 + 33i along b."]}, "run_times": {"this_property": ["r²SCAN single point with independent-particle optics (7 atoms, 432 k-points, 139 bands, k·p interpolation between the k-points): 2.0 min on 4 vCPUs (AMD EPYC)."]}}